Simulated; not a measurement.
{"formula": "YRu4Sn6", "space_group": "I-42m", "property": "phonon spectrum", "method": {"name": "harmonic phonons by finite displacements in r²SCAN", "program": "The DFT code for the forces and phonopy 4.13 for the interpolation, with our own scripts for the force constants and sums", "known_error": "In our tests on crystals that r²SCAN makes metals without moments, the entropy at 298 K was typically 2% from the measured one and at worst 13% too low (13 crystals), the highest optical frequency at Γ, without any longitudinal shift, typically 4% and at worst 14% (14), and the zone's boundary wasn't tested."}, "notes": ["The force constants are from frozen waves at 4 distinct wavevectors, on a superlattice that is at least 13 Å across.", "The electrons are smeared by 0.15 eV, which weakens any anomaly that comes from the Fermi surface.", "The sums over the modes are given whether or not the crystal survives to each temperature, and leave out anharmonicity, thermal expansion and the electrons' part.", "The k-points can move a metal's low modes far: in our tests a denser mesh raised one by half in one metal, and made a large imaginary one real in another.", "An instability that the Fermi surface causes between the calculated wavevectors could be missed, as could a weak one to a uniform strain.", "The Debye temperature is that of a Debye spectrum with the same mean frequency, and can lie far from the usual one, which rests on the sound waves.", "The dispersion's lines are in the reciprocal axes of the conventional cell, and run from Γ up to the wave that doubles the primitive cell. A point with * is interpolated, which is least sure for the lowest branches, and can make a real mode imaginary.", "Wavevectors q are in the reciprocal axes of the conventional cell.", "The values leave out spin–orbit coupling."], "values": {"has_imaginary_modes": false, "highest_frequency_cm-1": 274, "optical_frequencies_at_gamma_cm-1": [66, 69, 69, 76, 87, 87, 99, 99, 115, 122, 122, 133, 135, 135, 146, 149, 149, 172, 172, 185, 185, 185, 197, 220, 220, 228, 244, 260, 260, 260], "frequencies_at_zone_boundary_cm-1": {"q = (0, 0, 1)": [45, 58, 58, 69, 72, 81, 81, 90, 90, 103, 106, 114, 117, 118, 118, 127, 127, 132, 152, 152, 152, 180, 180, 189, 198, 199, 222, 227, 227, 235, 251, 267, 267], "q = (1/2, 0, 1/2)": [52, 53, 61, 70, 72, 79, 86, 91, 97, 101, 105, 109, 113, 117, 123, 125, 139, 140, 147, 160, 162, 173, 173, 181, 186, 197, 208, 229, 237, 248, 250, 264, 268], "q = (1/2, 1/2, 0)": [58, 65, 66, 72, 82, 88, 91, 93, 97, 103, 104, 112, 112, 118, 125, 128, 128, 131, 138, 146, 155, 164, 166, 198, 200, 210, 218, 220, 228, 235, 257, 258, 274]}, "dispersion_cm-1": {"(ζ, 0, 0)": {"ζ = 0": [0, 0, 0, 66, 69, 69, 76, 87, 87, 99, 99, 115, 122, 122, 133, 135, 135, 146, 149, 149, 172, 172, 185, 185, 185, 197, 220, 220, 228, 244, 260, 260, 260], "ζ = 1/2*": [44, 55, 59, 67, 77, 78, 85, 98, 99, 102, 105, 112, 115, 115, 120, 124, 133, 144, 144, 151, 166, 167, 181, 187, 189, 198, 212, 224, 235, 239, 258, 264, 266], "ζ = 1": [45, 58, 58, 69, 72, 81, 81, 90, 90, 103, 106, 114, 117, 118, 118, 127, 127, 132, 152, 152, 152, 180, 180, 189, 198, 199, 222, 227, 227, 235, 251, 267, 267]}, "(ζ, ζ, 0)": {"ζ = 0": [0, 0, 0, 66, 69, 69, 76, 87, 87, 99, 99, 115, 122, 122, 133, 135, 135, 146, 149, 149, 172, 172, 185, 185, 185, 197, 220, 220, 228, 244, 260, 260, 260], "ζ = 1/4*": [44, 47, 61, 70, 73, 76, 82, 88, 92, 97, 103, 110, 117, 117, 121, 131, 134, 144, 148, 159, 160, 167, 172, 188, 196, 199, 219, 222, 232, 238, 257, 260, 268], "ζ = 1/2": [58, 65, 66, 72, 82, 88, 91, 93, 97, 103, 104, 112, 112, 118, 125, 128, 128, 131, 138, 146, 155, 164, 166, 198, 200, 210, 218, 220, 228, 235, 257, 258, 274]}, "(0, 0, ζ)": {"ζ = 0": [0, 0, 0, 66, 69, 69, 76, 87, 87, 99, 99, 115, 122, 122, 133, 135, 135, 146, 149, 149, 172, 172, 185, 185, 185, 197, 220, 220, 228, 244, 260, 260, 260], "ζ = 1/2*": [43, 43, 63, 69, 72, 72, 74, 79, 92, 95, 95, 120, 121, 121, 123, 128, 143, 143, 148, 157, 157, 162, 183, 183, 193, 199, 224, 224, 232, 234, 257, 264, 264], "ζ = 1": [45, 58, 58, 69, 72, 81, 81, 90, 90, 103, 106, 114, 117, 118, 118, 127, 127, 132, 152, 152, 152, 180, 180, 189, 198, 199, 222, 227, 227, 235, 251, 267, 267]}}, "density_of_states": {"bin_width_cm-1": 20, "percent_of_modes": [0, 1, 5, 12, 11, 13, 12, 8, 9, 8, 5, 6, 6, 5]}, "mean_frequency_cm-1": 146, "mean_frequency_by_element_cm-1": {"Y": 93, "Ru": 179, "Sn": 132}, "debye_temperature_of_the_mean_frequency_K": 280, "widest_gap_cm-1": 0, "zero_point_energy_meV_per_atom": 27.1, "vibrational_free_energy_meV_per_atom": {"50 K": 26, "100 K": 22, "200 K": 0, "298 K": -33, "600 K": -179, "1000 K": -431}, "vibrational_entropy_J_per_K_mol_atoms": {"50 K": 4.5, "100 K": 13.7, "200 K": 27.7, "298 K": 37.0, "600 K": 54.0, "1000 K": 66.6}, "isochoric_heat_capacity_J_per_K_mol_atoms": {"50 K": 8.9, "100 K": 17.3, "200 K": 22.5, "298 K": 23.8, "600 K": 24.6, "1000 K": 24.8}, "isochoric_specific_heat_at_298_K_J_per_g_K": 0.217, "mean_on_site_force_constant_N_per_m": {"Y": 51, "Ru": 212, "Sn": 147}, "rms_displacement_along_one_axis_at_298_K_Å": {"Y": 0.116, "Ru": 0.068, "Sn": 0.081}, "rms_displacement_along_one_axis_at_0_K_Å": {"Y": 0.048, "Ru": 0.034, "Sn": 0.036}, "rms_displacement_by_axis_at_298_K_Å": {"Y": {"c": 0.116, "perpendicular to c": 0.117}, "Ru": {"c": 0.063, "perpendicular to c": 0.07}, "Sn": {"c": 0.079, "perpendicular to c": 0.082}}}, "structure": {"cell": {"a": 6.865, "c": 9.802}, "sites": [["Y", "2a", 0, 0, 0], ["Ru", "8i", 0.1743, 0.1743, 0.4227], ["Sn", "4c", 0, 0.5, 0], ["Sn", "8i", 0.1743, 0.1743, 0.7063]], "relaxed_in": "r²SCAN", "starting_structure": "a calculated one from the Materials Project"}, "ground_state": {"method": "r²SCAN", "program": "dft", "energy_above_hull_meV_per_atom": 0, "magnetic_order": "none"}, "notes_on_the_results": {"notes": ["The zone's boundary is listed only where a wave doubles the cell. The softest mode there has 66% of its kinetic energy on Ru and 34% on Sn, and moves the atoms mostly perpendicular to c. Ru moves furthest.", "The spectrum has no gap wider than 6 cm⁻¹."]}, "run_times": {"this_property": ["r²SCAN single point (11 atoms, 8×8×8 k-mesh): 49 s on 4 vCPUs (AMD EPYC).", "r²SCAN single point, 46 runs: from 24 s (11 atoms, 8×8×8 k-mesh) to 2.1 min (22 atoms, 256 k-points) on 16 vCPUs, summing to 56 min.", "phonopy, phonon spectrum and thermal properties from given force constants (11 atoms): 2 s on 4 vCPUs (Intel Xeon).", "phonopy, phonon density of states from given force constants (11 atoms): 1 s on 4 vCPUs (Intel Xeon).", "phonopy, phonon dispersion from given force constants (11 atoms): 1 s on 4 vCPUs (Intel Xeon).", "Together these used 15 vCPU-hours."]}}